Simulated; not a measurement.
{"molecule": "ZrF4(NMe3)", "what": "The cross section and rate for the ionisation of tetrafluoro(trimethylamine)zirconium by electrons, with its polarisability, in the gas", "formula": "C3H9F4NZr", "ligands": {"NMe3": "trimethylamine"}, "about": "Each species is calculated as one molecule in vacuum, in its lowest form found. Molecules are chosen to fill series, and some have never been made.", "series": ["The ions of MF4(NMe3), in the gas", "The ions of ZrF4L (L neutral), in the gas"], "method": {"structure": "The lowest form found of the neutral, a singlet, from starts that the learned potential OrbMol-v2 proposed. It was relaxed in ωB97X-D3(BJ), in PySCF.", "cross_section": "The binary-encounter-Bethe (BEB) model of Kim and Rudd (Phys. Rev. A 50, 3954), a formula with no fitted constant, on the binding and kinetic energies of Hartree–Fock orbitals from PySCF 2.15.1. Those are in def2-TZVP. The level with the largest share (99%) of the orbital that ωB97X-D3(BJ)'s ion lacks is moved to ωB97M-V's vertical ionisation energy, as is any that lies above that, and the others keep Hartree–Fock's energies, which are often too deep. The rates depend strongly on those levels, so they're rougher than the peak. It's the total over all the ions that a collision gives, but leaves out excitation followed by autoionisation. Orbitals of like energies are listed together. Atoms beyond Ne have that basis uncontracted, and SBKJC core potentials, after Huo and Kim (Chem. Phys. Lett. 319, 576). Ionisation from those cores is left out.", "on_G₀W₀'s_levels": "The same sum, on ωB97X-D3(BJ)'s orbitals in that basis, with their binding energies from PySCF's G₀W₀ (density-fitted, by analytic continuation), and with no level moved. Each estimates a band of the photoelectron spectrum, without spin–orbit coupling, though beyond about 20 eV a real band often breaks up into satellites. Levels that DFT puts deeper than 40 eV only keep DFT's energies, and are marked so. A level's make-up is Löwdin's, in the free atoms' orbitals.", "dipole_and_polarisability": "ωB97M-V without its VV10 term, in PySCF, with all electrons in x2c-TZVPPall and diffuse functions. The polarisability is the electronic part alone, from the dipole in small static fields."}, "checks_against_measurements": ["On 1 measured peak cross section of a transition metal's compound, BEB on Hartree–Fock's levels is off by 0.30 Å² (2.0%), but that is too few to judge. BEB on G₀W₀'s levels is off by 9.7%.", "The rates, and the cross sections away from the peak, aren't checked.", "On 23 measured first photoelectron bands of transition metals' compounds (mostly closed shells), G₀W₀ is off by a mean of 0.25 eV (2.6%) and at most 0.7 eV, which passes the limit of 5% that was set beforehand. Their deeper levels aren't checked.", "On 16 measured polarisabilities (of hydrides, halides, three metallocenes and OsO4), ωB97M-V is off by a mean of 0.31 Å³ (3.6%), which passes the limit of 6% that was set beforehand, as do its trends. It had no case like this one, so this counts as unchecked."], "vertical_ionisation_energy_eV": {"ωB97M-V": 10.7, "PBE0-D3(BJ)": 10.46, "r²SCAN-D4": 10.2, "B2GP-PLYP-D3(BJ)": 10.71}, "Hartree–Fock_orbitals_[binding_eV,kinetic_eV,electrons]": [[12.3, 43.7, 2, "moved to the ionisation energy"], [14.7, 36.4, 4], [15.1, 31.4, 2], [15.9, 35.9, 4], [16.2, 81.8, 4], [16.7, 79.3, 8], [17.1, 80.0, 2], [17.4, 69.5, 4], [17.9, 77.5, 6], [18.5, 37.9, 4], [19.3, 33.2, 2], [23.2, 38.6, 2], [27.0, 36.9, 4], [34.8, 46.8, 2], [39.6, 89.2, 6], [41.7, 105.4, 2], [45.0, 59.3, 6], [70.6, 27.8, 2], [307.0, 435.9, 6], [425.2, 601.9, 2], [714.4, 1013.4, 8]], "BEB_cross_section_Å²": {"12 eV": 0.121, "15 eV": 0.428, "20 eV": 2.72, "30 eV": 7.99, "50 eV": 13.4, "70 eV": 15.5, "100 eV": 16.2, "200 eV": 14.2, "500 eV": 8.98, "1000 eV": 5.63}, "its_peak": {"eV": 100, "Å²": 16.2}, "BEB_rate_coefficient_for_Maxwellian_electrons_m³_per_s": {"kT = 2 eV": {"value": 9.3e-17, "with_the_methods'_highest_and_lowest_ionisation_energies": [9.2e-17, 1.2e-16]}, "kT = 3 eV": {"value": 1.1e-15, "with_the_methods'_highest_and_lowest_ionisation_energies": [1.1e-15, 1.2e-15]}, "kT = 5 eV": {"value": 1e-14, "with_the_methods'_highest_and_lowest_ionisation_energies": [1e-14, 1.1e-14]}, "kT = 10 eV": {"value": 7.6e-14, "with_the_methods'_highest_and_lowest_ionisation_energies": [7.6e-14, 7.7e-14]}}, "on_G₀W₀'s_levels": {"G₀W₀_levels_[binding_eV,kinetic_eV,electrons,make-up]": [[11.1, 47.2, 2, "54% N 2p, 21% H 1s"], [13.8, 67.4, 4, "62% F 2p, 20% C 2p"], [14.0, 59.4, 4, "47% F 2p, 26% C 2p"], [14.1, 49.2, 2, "40% C 2p, 33% F 2p"], [14.3, 78.8, 6, "86% F 2p"], [14.6, 65.3, 2, "67% F 2p"], [14.8, 80.9, 2, "87% F 2p"], [14.9, 53.6, 4, "42% F 2p, 30% C 2p"], [15.3, 59.4, 4, "56% F 2p, 21% C 2p"], [15.5, 80.6, 2, "87% F 2p"], [15.6, 70.3, 4, "73% F 2p"], [17.1, 33.1, 4, "47% C 2p, 22% H 1s"], [17.6, 29.5, 2, "45% C 2p, 24% N 2p"], [20.9, 39.5, 2, "36% H 1s, 24% C 2s"], [24.0, 37.9, 4, "47% C 2s, 29% H 1s"], [29.9, 47.6, 2, "43% N 2s, 25% C 2s"], [34.6, 102.5, 6, "79% F 2s"], [35.7, 106.7, 2, "89% F 2s"], [39.6, 47.0, 6, "82% Zr 4p"], [62.0, 27.8, 2, "97% Zr 4s", "DFT's"], [280.9, 435.5, 6, "99% C 1s", "DFT's"], [393.9, 601.4, 2, "100% N 1s", "DFT's"], [672.8, 1012.9, 8, "100% F 1s", "DFT's"]], "BEB_cross_section_Å²": {"12 eV": 0.0753, "15 eV": 0.625, "20 eV": 4.13, "30 eV": 10.1, "50 eV": 16.2, "70 eV": 18.3, "100 eV": 18.9, "200 eV": 16.3, "500 eV": 10.3, "1000 eV": 6.4}, "its_peak": {"eV": 96, "Å²": 18.9}, "BEB_rate_coefficient_for_Maxwellian_electrons_m³_per_s": {"kT = 2 eV": 1.2e-16, "kT = 3 eV": 1.5e-15, "kT = 5 eV": 1.4e-14, "kT = 10 eV": 9.7e-14}, "agreement": "Its first level, at 11.07 eV, is 3% above ωB97M-V's vertical ionisation energy. Its peak is 17% above that on Hartree–Fock's levels, and its rate at kT = 3 eV is 41% above theirs."}, "in_ωB97M-V": {"dipole_moment_D": 5.55, "mean_polarisability_Å³": 12.3}, "atoms_in_ωB97X-D3(BJ)_Å": "Zr 0.000 0.000 0.000; F -0.811 -1.665 -0.531; F -0.489 1.583 -0.984; F 1.759 -0.272 -0.721; F 0.467 0.211 1.857; C -2.269 1.664 1.574; N -2.224 0.347 0.914; C -2.510 -0.718 1.893; C -3.207 0.299 -0.183; H -1.522 1.693 2.380; H -3.270 1.854 2.002; H -2.037 2.448 0.840; H -2.461 -1.695 1.394; H -1.761 -0.685 2.696; H -3.515 -0.586 2.332; H -2.977 1.087 -0.913; H -3.153 -0.679 -0.679; H -4.231 0.453 0.203", "run_times": ["ωB97X-D3(BJ) relaxations of a neutral species, with its vibrations, and its single points in four functionals and with spin–orbit coupling, and its ions at that structure, its Hartree–Fock orbitals and its dipole in small fields, in PySCF (18 atoms): 1,364 s on 8 vCPUs (AMD EPYC).", "ωB97X-D3(BJ) single points of a neutral and its cation, with the neutral's Hartree–Fock orbitals and G0W0 levels, in PySCF (18 atoms): 323 s on 8 vCPUs (AMD EPYC)."]}